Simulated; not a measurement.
{"formula": "Na2LaYS4", "space_group": "P2/m", "property": "Bader charges", "method": {"name": "r²SCAN, with Bader's analysis of the density", "program": "our DFT code", "known_error": "In our tests on over 100 crystals, our DFT code's and VASP's mean charges of an element differed by 0.01 e in the median, and by about 0.3 e at most, in perchlorates, where our DFT code's match a calculation with all the electrons."}, "notes": ["A Bader charge is not an oxidation state: in a salt it's usually smaller, and in an alloy it also counts how the atoms share the space.", "Our own script averages the atoms' charges, and gives any maximum of the density on a bond between two like atoms of a non-metal or metalloid to those atoms.", "The remaining notes are on the crystal's structure and ground state.", "The gap in r²SCAN is typically 20 to 30% too narrow, by our tests."], "structure": {"cell": {"a": 7.034, "b": 4.099, "c": 7.109, "beta": 109.67}, "sites": [["Na", "1a", 0, 0, 0], ["Na", "1f", 0, 0.5, 0.5], ["La", "1e", 0.5, 0.5, 0], ["Y", "1g", 0.5, 0, 0.5], ["S", "2m", 0.2653, 0, 0.7431], ["S", "2n", 0.27, 0.5, 0.2671]], "relaxed_in": "r²SCAN", "starting_structure": "a calculated one from the Alexandria database"}, "values": {"mean_charges_e": {"Na": 0.87, "La": 1.91, "Y": 2.04, "S": -1.42}, "mean_basin_volumes_Å3": {"Na": 9.6, "La": 20.7, "Y": 14.7, "S": 34.6}}, "ground_state": {"method": "r²SCAN", "program": "our DFT code", "energy_above_hull_meV_per_atom": 12, "magnetic_order": "none"}, "run_times": {"this_property": ["Our DFT code, r²SCAN single point with Bader charges (8 atoms, 224 k-points): 22 s on 4 vCPUs (Intel Xeon)."]}}